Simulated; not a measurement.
{"formula": "Sr2SBr2", "space_group": "P-3m1", "property": "relaxed structure and formation energy", "method": {"name": "r²SCAN+rVV10", "program": "dft", "known_error": "On layered crystals in our tests, it missed measured formation enthalpies by 0.08 eV per atom and volumes by 1.9% on average. Its competing phases and elements may have used any of our builds. Put on one zero, their energies agreed within 0.13 meV per atom in nine of ten, but about one magnetic run in fifty ended in another state."}, "notes": ["The hull is built from a list of measured and predicted phases of these elements, in the same method. Most of those were relaxed by a learned potential and then loosely by DFT, which in a few left the potential's cell as it was.", "Our list of phases has no other structure of this formula, so none was compared.", "The gap in r²SCAN+rVV10 is typically 20 to 30% too narrow, by our tests."], "values": {"formation_energy_eV_per_atom": -2.401, "energy_above_hull_meV_per_atom": 49, "cohesive_energy_eV_per_atom": 4.39, "band_gap_eV": 3.9, "gap_is_direct": false, "least_direct_gap_eV": 4.32, "density_g_per_cm3": 3.77, "volume_Å3_per_atom": 32.32, "magnetic_order": "none", "dimensions_of_bonding": 2, "is_polar": false, "nearest_neighbours_Å": {"Sr–Br": 3.02, "Sr–S": 3.05}, "neighbours": {"Sr": "3 Br at 3.02 Å and 3 S at 3.05 Å [SrBr₃S₃ octahedron, angles 87 to 93°]", "S": "6 Sr at 3.05 Å", "Br": "3 Sr at 3.02 Å"}, "lowest_mixture_of_other_formulas": [{"formula": "SrBr2", "space_group": "P4/n", "share_of_atoms": 0.6, "formation_energy_eV_per_atom": -2.424, "structure_is_from": "the Materials Project"}, {"formula": "SrS", "space_group": "Fm-3m", "share_of_atoms": 0.4, "formation_energy_eV_per_atom": -2.489, "structure_is_from": "the Materials Project"}], "energy_above_that_mixture_meV_per_atom": 49}, "structure": {"cell": {"a": 4.389, "c": 9.689}, "sites": [["Sr", "2d", "1/3", "2/3", 0.1756], ["S", "1a", 0, 0, 0], ["Br", "2d", "1/3", "2/3", 0.6556]], "relaxed_in": "r²SCAN+rVV10", "before_relaxation": {"source": "a calculated one from the Alexandria database", "space_group": "C2/m", "cell": {"a": 7.676, "b": 4.43, "c": 10.528, "beta": 90.51}, "sites": [["Sr", "4i", 0.3313, 0, 0.8373], ["S", "2a", 0, 0, 0], ["Br", "4i", 0.3371, 0, 0.3199]]}}, "notes_on_the_results": {"notes": ["DFT reaches this structure both by itself and after a learned potential has taken the relaxation's first steps. No distortion of lower symmetry was looked for, except any that an order of spins or orbitals brings, so the crystal may be unstable against one.", "The crystal's relaxation began in space group C2/m with 5 atoms in the primitive cell, and ended within 0.03 Å of the higher symmetry of space group P-3m1.", "Through its 3 S and 3 Br, Sr shares edges with 9 Sr, and corners with 3 Sr (Sr–S–Sr 180°).", "The strongest bonds, judged by their lengths, form layers, and the shortest contact between those is Br–Br at 3.94 Å.", "The formation energy is relative to fcc Sr (ferromagnetic in r²SCAN+rVV10, unlike the real metal; the moments lower that metal by about 8 meV per Sr atom), orthorhombic S₈ and solid Br₂.", "No moments survive from a start with parallel spins.", "The band gap is indirect, from Γ to M. The least direct gap lies at M."]}, "run_times": {"relaxation_and_ground_state": ["The learned potential PET-MAD, first guess at the structure, which DFT may not use (5 atoms): 13 s on 4 vCPUs (Intel Xeon).", "r²SCAN+rVV10 single point, 2 runs (5 atoms, 50 k-points, spin-polarised): 5 to 6 s each on 4 vCPUs.", "r²SCAN+rVV10 relaxation, 3 runs (5 atoms): from 7 s (30 k-points, 6 steps) to 9 s (50 k-points, 2 steps) on 4 vCPUs (Intel Xeon), summing to 25 s.", "r²SCAN+rVV10 relaxation (5 atoms, 243 k-points, 3 steps): 7 s on 16 vCPUs (AMD EPYC).", "r²SCAN+rVV10 single point with band energies, 2 runs (5 atoms, 72 k-points): 5 s (bands at 17 k-points) and 10 s (bands at 126 k-points) on 4 vCPUs (Intel Xeon 6975P-C).", "Together these used 6.1 vCPU-minutes."]}}